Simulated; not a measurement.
{"formula": "CuFeSe2", "space_group": "P-42m", "property": "magnetic order and moments", "units": {"net spin moment": "μB per formula unit", "spin moment of Fe": "μB"}, "notes": ["An atom's calculated moment is the spin within a sphere whose radius is about 0.4 of its shortest bond. That isn't what is measured: in an ionic crystal it leaves out part of the ion's spin, a tenth in one test. So no difference from a measured moment is worked out.", "A ground state's magnetic order is among collinear orders.", "A ground state's net spin moment is of the spins alone.", "A ground state's spin moment of Fe is of the spin within an atomic sphere.", "A hybrid's magnetic order is among a few collinear orders from r²SCAN's search.", "X-rays barely tell Cu from Fe. Here Fe is on two sites in equal numbers, as Mössbauer spectra show. The structure was published in P-42c, but lies within 0.1 Å of one in P-42m with half the cell.", "The ground states with a U are in PBE+U (U = 3.5 eV on Fe).", "Each ground state has the lowest of a few collinear magnetic orders, which needn't be the real crystal's.", "A method without structure_from relaxed the crystal itself. Its time sums all of its runs on this crystal, with any search of magnetic orders. A method with structure_from starts from that ground state, whose runs its time leaves out, and so does one with relaxed_again_from, which then relaxes the crystal by its own method. Runs on elements and free atoms, which many crystals share, are mostly left out too. Machines differ, so like runs' times can differ severalfold. K-points are counted before symmetry."], "notes_on_several_methods": [{"methods": ["LDA", "AM05", "BLYP", "PBE"], "note": "The ground state's runs didn't search the filling of the open d or f shell, so a state of lower energy, perhaps with a gap, may have been missed."}], "caution": "Some of these results are doubtful; see the notes after them.", "calculated": {"the local density approximation": [{"method": "LDA", "program": "our DFT code", "qualified_as": {"net spin moment": "in its own antiferromagnetic order"}, "values": {"magnetic order": "antiferromagnetic", "net spin moment": 0.0, "spin moment of Fe": 2.14}, "vCPU_hours": 32, "longest_run": "Our DFT code, LDA single point (32 atoms, 64 k-points, spin-polarised, light settings): 24 min on 16 vCPUs (AMD EPYC)"}], "GGAs": [{"method": "AM05", "program": "VASP 6.6.1", "qualified_as": {"net spin moment": "in its own antiferromagnetic order"}, "values": {"magnetic order": "antiferromagnetic", "net spin moment": 0.0, "spin moment of Fe": 2.5}}, {"method": "BLYP", "program": "our DFT code", "qualified_as": {"magnetic order": "undecided", "net spin moment": "in its own antiferromagnetic order"}, "caution": "Some of these results are doubtful; see the notes after them.", "values": {"magnetic order": "antiferromagnetic", "net spin moment": 0.0, "spin moment of Fe": 2.9}, "vCPU_hours": 6.3, "longest_run": "Our DFT code, BLYP single point with band energies (16 atoms, 216 k-points, bands at 107 k-points, spin-polarised): 4.5 min on 16 vCPUs (Intel Xeon)"}, {"method": "PBE", "program": "VASP 6.6.1", "qualified_as": {"net spin moment": "in its own antiferromagnetic order"}, "values": {"magnetic order": "antiferromagnetic", "net spin moment": 0.0, "spin moment of Fe": 2.77}}, {"method": "PBE", "program": "our DFT code", "qualified_as": {"net spin moment": "in its own antiferromagnetic order"}, "values": {"magnetic order": "antiferromagnetic", "net spin moment": 0.0, "spin moment of Fe": 2.77}, "vCPU_hours": 7.4, "longest_run": "Our DFT code, PBE relaxation (32 atoms, 72 k-points, spin-polarised, 6 steps): 6.9 min on 16 vCPUs (Intel Xeon)"}, {"method": "PBEsol", "program": "our DFT code", "qualified_as": {"net spin moment": "in its own antiferromagnetic order"}, "values": {"magnetic order": "antiferromagnetic", "net spin moment": 0.0, "spin moment of Fe": 2.49}, "vCPU_hours": 4.0, "longest_run": "Our DFT code, PBEsol relaxation (32 atoms, 36 k-points, spin-polarised, 6 steps): 2.3 min on 16 vCPUs (Intel Xeon)"}, {"method": "PBEsol", "program": "VASP 6.6.1", "qualified_as": {"magnetic order": "its energy against the other sort of order wasn't established", "net spin moment": "in its own antiferromagnetic order"}, "values": {"magnetic order": "antiferromagnetic", "net spin moment": 0.0, "spin moment of Fe": 2.5}}, {"method": "revPBE", "program": "our DFT code", "qualified_as": {"magnetic order": "undecided", "net spin moment": "in its own antiferromagnetic order"}, "caution": "Some of these results are doubtful; see the notes after them.", "values": {"magnetic order": "antiferromagnetic", "net spin moment": 0.0, "spin moment of Fe": 2.92}, "vCPU_hours": 4.4, "longest_run": "Our DFT code, revPBE single point (32 atoms, 64 k-points, spin-polarised, light settings): 92 s on 16 vCPUs (Intel Xeon)"}, {"method": "RPBE", "program": "our DFT code", "qualified_as": {"magnetic order": "undecided", "net spin moment": "in its own antiferromagnetic order"}, "caution": "Some of these results are doubtful; see the notes after them.", "values": {"magnetic order": "antiferromagnetic", "net spin moment": 0.0, "spin moment of Fe": 2.97}, "vCPU_hours": 4.6, "longest_run": "Our DFT code, RPBE relaxation (32 atoms, 24 k-points, spin-polarised, 6 steps): 1.7 min on 16 vCPUs (Intel Xeon)"}], "GGAs with dispersion forces": [{"method": "BEEF-vdW", "program": "VASP 6.6.1", "qualified_as": {"magnetic order": "undecided", "net spin moment": "in its own antiferromagnetic order"}, "caution": "Some of these results are doubtful; see the notes after them.", "values": {"magnetic order": "antiferromagnetic", "net spin moment": 0.0, "spin moment of Fe": 2.98}}, {"method": "optB86b-vdW", "program": "VASP 6.6.1", "qualified_as": {"net spin moment": "in its own antiferromagnetic order"}, "values": {"magnetic order": "antiferromagnetic", "net spin moment": 0.0, "spin moment of Fe": 2.67}}, {"method": "optB88-vdW", "program": "VASP 6.6.1", "qualified_as": {"net spin moment": "in its own antiferromagnetic order"}, "values": {"magnetic order": "antiferromagnetic", "net spin moment": 0.0, "spin moment of Fe": 2.71}}, {"method": "PBE+D3", "program": "our DFT code", "qualified_as": {"net spin moment": "in its own antiferromagnetic order"}, "caution": "Some of these results are doubtful; see the notes after them.", "values": {"magnetic order": "antiferromagnetic", "net spin moment": 0.0, "spin moment of Fe": 2.62}, "vCPU_hours": 6.2, "longest_run": "Our DFT code, PBE+D3 relaxation (32 atoms, 72 k-points, spin-polarised, 9 steps): 4.7 min on 16 vCPUs (Intel Xeon)"}, {"method": "rev-vdW-DF2", "program": "VASP 6.6.1", "qualified_as": {"net spin moment": "in its own antiferromagnetic order"}, "values": {"magnetic order": "antiferromagnetic", "net spin moment": 0.0, "spin moment of Fe": 2.66}}, {"method": "revPBE+D3", "program": "our DFT code", "qualified_as": {"net spin moment": "in its own antiferromagnetic order"}, "caution": "Some of these results are doubtful; see the notes after them.", "values": {"magnetic order": "antiferromagnetic", "net spin moment": 0.0, "spin moment of Fe": 2.66}, "vCPU_hours": 7.2, "longest_run": "Our DFT code, revPBE+D3 relaxation (16 atoms, 294 k-points, spin-polarised, 5 steps): 3.5 min on 16 vCPUs (AMD EPYC)"}, {"method": "rVV10", "program": "VASP 6.6.1", "qualified_as": {"net spin moment": "in its own antiferromagnetic order"}, "values": {"magnetic order": "antiferromagnetic", "net spin moment": 0.0, "spin moment of Fe": 2.69}}, {"method": "vdW-DF-cx", "program": "VASP 6.6.1", "qualified_as": {"net spin moment": "in its own antiferromagnetic order"}, "values": {"magnetic order": "antiferromagnetic", "net spin moment": 0.0, "spin moment of Fe": 2.63}}, {"method": "vdW-DF2", "program": "VASP 6.6.1", "qualified_as": {"net spin moment": "in its own antiferromagnetic order"}, "caution": "Some of these results are doubtful; see the notes after them.", "values": {"magnetic order": "antiferromagnetic", "net spin moment": 0.0, "spin moment of Fe": 2.87}, "notes_on_the_results": {"notes": ["The order that is lowest in the list has no final run to set against this one, so the pattern of the opposed spins is in doubt."]}}, {"method": "vdW-DF3-opt2", "program": "VASP 6.6.1", "qualified_as": {"net spin moment": "in its own antiferromagnetic order"}, "values": {"magnetic order": "antiferromagnetic", "net spin moment": 0.0, "spin moment of Fe": 2.63}}], "meta-GGAs": [{"method": "LAK", "program": "VASP 6.6.1", "qualified_as": {"net spin moment": "in its own antiferromagnetic order"}, "caution": "Some of these results are doubtful; see the notes after them.", "values": {"magnetic order": "antiferromagnetic", "net spin moment": 0.0, "spin moment of Fe": 3.5}, "notes_on_the_results": {"notes": ["The order that is lowest in the list has no final run to set against this one, so the pattern of the opposed spins is in doubt."]}}, {"method": "MS2", "program": "VASP 6.6.1", "qualified_as": {"magnetic order": "undecided", "net spin moment": "in its own antiferromagnetic order"}, "caution": "Some of these results are doubtful; see the notes after them.", "values": {"magnetic order": "antiferromagnetic", "net spin moment": 0.0, "spin moment of Fe": 3.06}}, {"method": "OFR2", "program": "VASP 6.6.1", "qualified_as": {"net spin moment": "in its own antiferromagnetic order"}, "values": {"magnetic order": "antiferromagnetic", "net spin moment": 0.0, "spin moment of Fe": 2.77}}, {"method": "revTPSS", "program": "VASP 6.6.1", "qualified_as": {"magnetic order": "undecided", "net spin moment": "in its own antiferromagnetic order"}, "caution": "Some of these results are doubtful; see the notes after them.", "values": {"magnetic order": "antiferromagnetic", "net spin moment": 0.0, "spin moment of Fe": 2.83}}, {"method": "r²SCAN", "program": "our DFT code", "qualified_as": {"net spin moment": "in its own antiferromagnetic order"}, "values": {"magnetic order": "antiferromagnetic", "net spin moment": 0.0, "spin moment of Fe": 3.29}, "vCPU_hours": 6.2, "longest_run": "Our DFT code, r²SCAN relaxation (32 atoms, 32 k-points, spin-polarised, 6 steps): 4.0 min on 16 vCPUs (Intel Xeon)"}, {"method": "r²SCAN", "program": "VASP 6.6.1", "qualified_as": {"net spin moment": "in its own antiferromagnetic order"}, "values": {"magnetic order": "antiferromagnetic", "net spin moment": 0.0, "spin moment of Fe": 3.29}}, {"method": "r²SCAN", "program": "ABINIT 10.8.3", "qualified_as": {"net spin moment": "in its own antiferromagnetic order"}, "values": {"magnetic order": "antiferromagnetic", "net spin moment": 0.0, "spin moment of Fe": 3.29}}, {"method": "r²SCAN+D3", "program": "our DFT code", "qualified_as": {"net spin moment": "in its own antiferromagnetic order"}, "caution": "Some of these results are doubtful; see the notes after them.", "values": {"magnetic order": "antiferromagnetic", "net spin moment": 0.0, "spin moment of Fe": 3.25}, "vCPU_hours": 6.3, "longest_run": "Our DFT code, r²SCAN+D3 relaxation (32 atoms, 32 k-points, spin-polarised, 6 steps): 2.5 min on 16 vCPUs (Intel Xeon)"}, {"method": "r²SCAN+D4", "program": "our DFT code", "qualified_as": {"net spin moment": "in its own antiferromagnetic order"}, "values": {"magnetic order": "antiferromagnetic", "net spin moment": 0.0, "spin moment of Fe": 3.26}, "vCPU_hours": 7.5, "longest_run": "Our DFT code, r²SCAN+D4 relaxation (16 atoms, 128 k-points, spin-polarised, 15 steps): 4.3 min on 16 vCPUs (Intel Xeon)"}, {"method": "r²SCAN+rVV10", "program": "our DFT code", "qualified_as": {"net spin moment": "in its own antiferromagnetic order"}, "values": {"magnetic order": "antiferromagnetic", "net spin moment": 0.0, "spin moment of Fe": 3.25}, "vCPU_hours": 6.6, "longest_run": "Our DFT code, r²SCAN+rVV10 relaxation (32 atoms, 64 k-points, spin-polarised, 2 steps): 3.6 min on 16 vCPUs (Intel Xeon)"}], "functionals with a Hubbard U": [{"method": "PBE+U", "program": "our DFT code", "values": {"magnetic order": "ferrimagnetic", "net spin moment": 0.05, "spin moment of Fe": 3.35}, "vCPU_hours": 19, "longest_run": "Our DFT code, PBE+U relaxation (32 atoms, 36 k-points, spin-polarised, 14 steps): 15 min on 16 vCPUs (Intel Xeon)"}], "hybrid functionals": [{"method": "B3LYP", "program": "our DFT code", "qualified_as": {"magnetic order": "its energy against the other sort of order wasn't established", "net spin moment": "in its own antiferromagnetic order"}, "values": {"magnetic order": "antiferromagnetic", "net spin moment": 0.0, "spin moment of Fe": 3.55}, "vCPU_hours": 46, "longest_run": "Our DFT code, B3LYP relaxation (16 atoms, 16 k-points, spin-polarised, 9 steps): 35 min on 16 vCPUs (Intel Xeon)"}, {"method": "HSE06", "program": "our DFT code", "qualified_as": {"magnetic order": "its energy against the other sort of order wasn't established", "net spin moment": "in its own antiferromagnetic order"}, "values": {"magnetic order": "antiferromagnetic", "net spin moment": 0.0, "spin moment of Fe": 3.65}, "vCPU_hours": 50, "longest_run": "Our DFT code, HSE06 relaxation (16 atoms, 8 k-points, spin-polarised, 4 steps): 24 min on 16 vCPUs (Intel Xeon)"}, {"method": "HSE06+D3", "program": "our DFT code", "qualified_as": {"magnetic order": "its energy against the other sort of order wasn't established", "net spin moment": "in its own antiferromagnetic order"}, "caution": "Some of these results are doubtful; see the notes after them.", "values": {"magnetic order": "antiferromagnetic", "net spin moment": 0.0, "spin moment of Fe": 3.57}, "vCPU_hours": 38, "longest_run": "Our DFT code, HSE06+D3 relaxation (16 atoms, 16 k-points, spin-polarised, 5 steps): 20 min on 16 vCPUs (AMD EPYC)"}, {"method": "HSEsol", "program": "our DFT code", "qualified_as": {"magnetic order": "its energy against the other sort of order wasn't established", "net spin moment": "in its own antiferromagnetic order"}, "values": {"magnetic order": "antiferromagnetic", "net spin moment": 0.0, "spin moment of Fe": 3.57}, "vCPU_hours": 73, "longest_run": "Our DFT code, HSEsol relaxation (32 atoms, 8 k-points, spin-polarised, 6 steps): 31 min on 32 vCPUs (Intel Xeon)"}, {"method": "PBE0", "program": "our DFT code", "qualified_as": {"magnetic order": "its energy against the other sort of order wasn't established", "net spin moment": "in its own antiferromagnetic order"}, "values": {"magnetic order": "antiferromagnetic", "net spin moment": 0.0, "spin moment of Fe": 3.65}, "vCPU_hours": 41, "longest_run": "Our DFT code, PBE0 relaxation (16 atoms, 16 k-points, spin-polarised, 6 steps): 41 min on 16 vCPUs (AMD EPYC)"}, {"method": "r²SCAN0", "program": "our DFT code", "qualified_as": {"magnetic order": "its energy against the other sort of order wasn't established", "net spin moment": "in its own antiferromagnetic order"}, "values": {"magnetic order": "antiferromagnetic", "net spin moment": 0.0, "spin moment of Fe": 3.79}, "vCPU_hours": 45, "longest_run": "Our DFT code, r²SCAN0 relaxation (16 atoms, 16 k-points, spin-polarised, 6 steps): 37 min on 16 vCPUs (AMD EPYC)"}, {"method": "r²SCANh", "program": "our DFT code", "qualified_as": {"magnetic order": "its energy against the other sort of order wasn't established", "net spin moment": "in its own antiferromagnetic order"}, "values": {"magnetic order": "antiferromagnetic", "net spin moment": 0.0, "spin moment of Fe": 3.53}, "vCPU_hours": 36, "longest_run": "Our DFT code, r²SCANh relaxation (16 atoms, 16 k-points, spin-polarised, 6 steps): 30 min on 16 vCPUs (Intel Xeon)"}]}, "without_a_value": [{"methods": ["SCAN in VASP"], "why": "Our set-up doesn't run it."}, {"methods": ["r²SCAN-L in VASP"], "why": "It gave no result. It was stopped before it finished."}, {"methods": ["linear response for U and V"], "why": "It gave no result. The linear response did not settle on one U and V."}, {"methods": ["linear response for U and V in r²SCAN"], "why": "It ran, and gave no value of this that we count."}], "notes_on_the_results": {"notes": ["The starting structure is a guess, made by exchanging Cu and Fe in an entry of the Crystallography Open Database, with 16 atoms in the primitive cell."], "notes_on_several_methods": [{"methods": "all", "note": "Its relaxed structure has 8 atoms in the primitive cell, where the starting one has 16."}, {"methods": ["BLYP", "revPBE", "RPBE", "BEEF-vdW", "MS2", "revTPSS"], "note": "This order drops a symmetry axis through the Fe ions, whose partly filled d level can then take a filling of its orbitals that parallel spins may have missed. So its difference from parallel spins may not be a coupling of the spins and isn't counted as one, and the order is in doubt."}, {"methods": ["PBE+D3", "revPBE+D3", "r²SCAN+D3", "HSE06+D3"], "note": "D3's coefficients change steeply with this crystal's size, which may have given it a false cell, energy, modulus or magnetic order."}]}}